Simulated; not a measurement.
{"formula": "Rb4CdPu3O12", "space_group": "Im-3m", "property": "magnetic ground state among collinear orders", "method": {"name": "r²SCAN", "program": "dft", "known_error": "On compounds of Ce, Yb and the actinides in our tests, it told rightly whether a magnet has a net moment or is an antiferromagnet in 29 of 41, and gave moments to 30 of 43 that have no magnetic order."}, "notes": ["The moments are spins alone, and a site's is that within a sphere whose radius is about 0.4 of its atom's shortest bond.", "A label such as O1 counts that element's sites, in the structure's order.", "The values with spin–orbit coupling rest on a further run, with no atom moved and the spins started along c. All the others leave it out. A small change in an actinide's spin doesn't show that the coupling matters little.", "A partly filled 5f shell has several states in r²SCAN, and a calculation can end in one that is up to 0.1 eV per atom above the lowest, with another gap and another ranking of the magnetic orders.", "The moments on plutonium are the spins alone, without the orbital moment, which opposes the spin and is usually as large or larger. The real moments on plutonium, and their order, may be quite different, or they may vanish.", "r²SCAN puts the filled 5f levels of plutonium too high and the empty ones too low, so the real gap may be much wider than r²SCAN's, as it was by 1.5 to 2 eV in our tests of three dioxides.", "The ground state's two gaps alone don't show whether spin–orbit coupling has inverted the bands.", "With spin–orbit coupling a gap in r²SCAN is usually too narrow, unless the bands are inverted, so it needn't be nearer the real one than the gap without."], "caution": "Some of these results are doubtful; see the notes after them.", "values": {"magnetic_order": "ferromagnetic", "kind_of_order_is_decided_in_this_method": true, "net_moment_μB_per_formula_unit": 6.0, "magnetisation_T": 0.22, "site_moments_μB": {"Pu": 1.99, "O1": -0.11, "O2": -0.12}, "with_spin_orbit": {"sizes_of_spin_moments_μB": {"Pu": 1.83}, "net_spin_moment_μB_per_formula_unit": 5.65}, "without_it_on_the_same_k_points": {"sizes_of_spin_moments_μB": {"Pu": 1.99}, "net_spin_moment_μB_per_formula_unit": 6.0}, "list_of_orders": [{"order": "parallel spins", "energy_meV_per_magnetic_atom": 0}, {"order": "spins opposed in 1/6 of the Pu–Pu pairs at 4.28 Å and 1/3 at 6.05 Å", "energy_meV_per_magnetic_atom": 4.8}, {"order": "spins opposed in 1/3 of the Pu–Pu pairs at 4.28 Å and 2/3 at 6.05 Å", "energy_meV_per_magnetic_atom": 9.8}, {"order": "spins opposed in 1/3 of the Pu–Pu pairs at 4.28 Å and half at 6.05 Å", "energy_meV_per_magnetic_atom": 10.6}, {"order": "spins opposed in all of the Pu–Pu pairs at 4.28 Å and none at 6.05 Å", "energy_meV_per_magnetic_atom": 42}]}, "structure": {"cell": {"a": 8.559}, "sites": [["Rb", "8c", 0.25, 0.25, 0.25], ["Cd", "2a", 0, 0, 0], ["Pu", "6b", 0, 0.5, 0.5], ["O", "12d", 0.25, 0, 0.5], ["O", "12e", 0.275, 0, 0]], "relaxed_in": "r²SCAN", "starting_structure": "a calculated one from the Alexandria database"}, "ground_state": {"method": "r²SCAN", "program": "dft", "energy_above_hull_meV_per_atom": 11}, "notes_on_the_results": {"notes": ["By their coarse meshes of k-points, the list's energies can be several meV off.", "The pairs that O bridges at over 140° are Pu–O–Pu at 4.28 Å (180°).", "This is the lowest state found from seven collinear starts. The list's distances and energies, per Pu, are from rougher runs with fewer k-points, on the structure relaxed from parallel spins. With the two compared states relaxed and with the full k-points, the best other state of short period (spins opposed in 1/3 of the pairs at 4.28 Å and 2/3 at 6.05 Å) lies 9.5 meV per Pu higher. An order that turns over less often, as with two layers up and two down, or unevenly, as with one spin in four, lies closer to parallel spins, at +4.6 meV per Pu with the full k-points, but isn't counted as the best other state. The list leaves out further states, from +24 up."]}}